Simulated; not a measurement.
{"formula": "MgGa2TeSe3", "space_group": "P1", "property": "refractive index and optical absorption", "method": {"name": "r²SCAN+rVV10 by independent particles, moved to HSE06's gap, without excitons, local fields, phonons or spin–orbit coupling", "program": "dft", "known_error": "In our tests on 54 crystals with direct gaps over 1.2 eV, it missed the refractive index measured below the gap by 3% on average, while Abbe numbers were about a quarter too high, and absorption near the edge was often only half the measured."}, "notes": ["If p, d or f levels of Te form a band edge, spin–orbit coupling mixes them, which can shrink the spread between polarisations.", "The onsets share the error of HSE06's gap. In our tests on 150 semiconductors to which it gave 1 to 4 eV, HSE06 missed the measured gap by 0.3 eV on average, and was up to about 1 eV too narrow in ionic ones.", "The remaining notes are on the crystal's structure and ground state.", "The gap in r²SCAN+rVV10 is typically 20 to 30% too narrow, by our tests.", "With spin–orbit coupling a gap in r²SCAN+rVV10 is usually too narrow, so it needn't be nearer the real one than the gap without."], "caution": "Some of these results are doubtful; see the notes after them.", "values": {"refractive_index_at_long_wavelengths": 2.55, "electronic_permittivity": 6.49, "refractive_index_at_589_nm": 2.76, "refractive_index_at_589_nm_by_polarisation": {"at 47° from a": 2.73, "at 41° from b": 2.75, "at 19° from c": 2.79}, "birefringence_at_long_wavelengths": 0.034, "birefringence_at_589_nm": 0.06, "abbe_number": null, "onset_of_direct_absorption_at_1_per_μm_eV": 2.75, "onset_above_band_gap_eV": 0.12, "onset_of_direct_absorption_at_10_per_μm_eV": 3.27, "direct_absorption_at_589_nm_per_μm": 0, "efficiency_of_an_ideal_solar_cell_0.5_μm_thick_by_direct_absorption_percent": 8.1}, "structure": {"cell": {"a": 5.793, "b": 5.902, "c": 6.788, "alpha": 114.2, "beta": 114.46, "gamma": 91.08}, "sites": [["Mg", "1a", 0, 0, 0], ["Ga", "1a", 0.2162, 0.741, 0.4792], ["Ga", "1a", 0.4719, 0.5121, 0.9875], ["Te", "1a", 0.5948, 0.1405, 0.7038], ["Se", "1a", 0.0963, 0.6036, 0.7213], ["Se", "1a", 0.3761, 0.402, 0.2564], ["Se", "1a", 0.8447, 0.8723, 0.2533]], "relaxed_in": "r²SCAN+rVV10", "starting_structure": "a calculated one from the Open Quantum Materials Database"}, "ground_state": {"method": "r²SCAN+rVV10", "program": "dft", "energy_above_hull_meV_per_atom": 23, "magnetic_order": "none"}, "notes_on_the_results": {"notes": ["Every transition is moved up by 0.41 eV, which makes the least direct gap 2.63 eV, as in HSE06. That is also its band gap.", "The transition across r²SCAN+rVV10's least direct gap, at Γ, is allowed: its Kane energy 2|p|²/m is 3.49 eV, as a mean over polarisations.", "Some polarisation reaches 1 per μm at 2.65 eV, and at 2.89 eV all of them do, a spread of 0.24 eV. The first polarisation lies at 15° from c and the last at 39° from b, 87° apart.", "Up to 10 eV, the mean ε₂, smoothed by 0.1 eV, has peaks of 6.9 at 3.8 eV and 11 at 6.0 eV.", "The mean index rises by 0.2167 from 656 to 486 nm, for an Abbe number of 8.1, which doesn't count, since the crystal absorbs at or near those wavelengths.", "Sunlight (AM1.5G) offers 4.7 mA/cm² above the band gap of 2.63 eV, of which a film 500 nm thick on a mirror, with no reflection at its front, absorbs 3.8. With only the radiative loss of a perfect absorber with that gap, a film's efficiency would be 8.1%.", "Spin–orbit coupling, which is left out, narrows the least direct gap by 0.14 eV, and may move the onsets by as much."]}, "run_times": {"this_property": ["HSE06 single point with band energies (7 atoms, 4×4×4 k-mesh, bands at 1 k-point): 34 s on 16 vCPUs (AMD EPYC).", "r²SCAN+rVV10 single point with independent-particle optics, 2 runs (7 atoms, 100 k-points): 31 s (1 k-point for the optics, 14 empty bands) and 4.0 min (35 empty bands, k·p interpolation between the k-points) on 4 vCPUs (AMD EPYC).", "Together these used 27 vCPU-minutes."]}}